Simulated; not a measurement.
{"formula": "Pd14GaGe", "space_group": "Amm2", "property": "relaxed structure and formation energy", "method": {"name": "r²SCAN", "program": "dft", "known_error": "On alloys and other crystals with few anions or none in our tests, it missed measured formation enthalpies by 0.05 eV per atom and volumes by 1.5% on average. Its competing phases and elements may have used any of our builds. Put on one zero, their energies agreed within 0.13 meV per atom in nine of ten, but about one magnetic run in fifty ended in another state."}, "notes": ["A learned potential took the relaxation's first steps, and DFT finished it. No distortion of lower symmetry was looked for, except any that an order of spins or orbitals brings, so the crystal may be unstable against one.", "The hull is built from a list of measured and predicted phases of these elements, in the same method. Most of those were relaxed by a learned potential and then loosely by DFT, which in a few left the potential's cell as it was.", "In our tests the cohesive energies of 22 transition metals missed by 0.4 eV per atom on average, and a compound carries its elements' errors in proportion.", "The states at the Fermi level are averaged over about 0.1 eV.", "A label such as Pd1 counts that element's sites, in the structure's order.", "The formation energy is relative to fcc Pd (ferromagnetic in r²SCAN, unlike the real metal; the moments lower that metal by about 10 meV per Pd atom), α-Ga and diamond Ge.", "Our list of phases has no other structure of this formula, so none was compared."], "values": {"formation_energy_eV_per_atom": -0.182, "energy_above_hull_meV_per_atom": 66, "cohesive_energy_eV_per_atom": 4.19, "band_gap_eV": 0.0, "states_at_fermi_level_per_eV_per_atom": 1.04, "unenhanced_sommerfeld_coefficient_mJ_per_K2_per_mol_of_atoms": 2.44, "density_g_per_cm3": 11.37, "volume_Å3_per_atom": 14.9, "magnetic_order": "none", "dimensions_of_bonding": 3, "is_polar": true, "nearest_neighbours_Å": {"Pd–Ge": 2.53, "Pd–Ga": 2.55, "Pd–Pd": 2.68}, "neighbours": {"Pd1 and Pd2": "12 Pd at 2.69 to 2.91 Å [anticuboctahedron]", "Pd3": "11 Pd at 2.68 to 2.91 Å and 1 Ge at 2.92 Å [cuboctahedron]", "Pd4": "11 Pd at 2.69 to 2.91 Å and 1 Ga at 2.91 Å [cuboctahedron]", "Pd5": "12 Pd at 2.68 to 2.95 Å [anticuboctahedron]", "Pd6": "2 Ge at 2.60 and 2.86 Å, 2 Ga at 2.64 and 2.82 Å and 8 Pd at 2.71 to 2.92 Å", "Pd7": "1 Ge at 2.53 Å, 1 Ga at 2.55 Å and 10 Pd at 2.72 to 2.95 Å", "Ga": "10 Pd at 2.55 to 2.91 Å and 2 Ge at 2.91 Å [anticuboctahedron]", "Ge": "10 Pd at 2.53 to 2.92 Å and 2 Ga at 2.91 Å [anticuboctahedron]"}, "lowest_mixture_of_other_formulas": [{"formula": "Pd5Ga", "space_group": "Pnma", "share_of_atoms": 0.375, "formation_energy_eV_per_atom": -0.351, "structure_is_by_analogy": true}, {"formula": "Pd5Ge", "space_group": "C2/m", "share_of_atoms": 0.375, "formation_energy_eV_per_atom": -0.31, "structure_is_from": "the Materials Project"}, {"formula": "Pd", "share_of_atoms": 0.25}], "energy_above_that_mixture_meV_per_atom": 66}, "structure": {"cell": {"a": 8.884, "b": 5.812, "c": 9.234}, "sites": [["Pd", "2a", 0, 0, 0], ["Pd", "2a", 0, 0, 0.4969], ["Pd", "4c", 0.2451, 0, 0.6853], ["Pd", "4c", 0.2462, 0, 0.1895], ["Pd", "4d", 0, 0.2486, 0.7518], ["Pd", "4e", 0.5, 0.249, 0.6509], ["Pd", "8f", 0.2713, 0.2466, 0.9362], ["Ga", "2b", 0.5, 0, 0.389], ["Ge", "2b", 0.5, 0, 0.8845]], "relaxed_in": "r²SCAN", "before_relaxation": {"source": "a calculated one from the Alexandria database", "space_group": "Amm2", "cell": {"a": 8.998, "b": 5.817, "c": 9.366}, "sites": [["Pd", "2a", 0, 0, 0], ["Pd", "2a", 0, 0, 0.4974], ["Pd", "4c", 0.2452, 0, 0.6824], ["Pd", "4c", 0.2464, 0, 0.1859], ["Pd", "4d", 0, 0.249, 0.752], ["Pd", "4e", 0.5, 0.2489, 0.6437], ["Pd", "8f", 0.2699, 0.2472, 0.933], ["Ga", "2b", 0.5, 0, 0.3824], ["Ge", "2b", 0.5, 0, 0.8792]]}}, "notes_on_the_results": {"notes": ["No lower state came from starting with parallel or opposed spins."]}, "run_times": {"relaxation_and_ground_state": ["The learned potential PET-MAD, first guess at the structure, which DFT may not use (16 atoms): 9 s on 4 vCPUs (AMD EPYC).", "r²SCAN single point, 2 runs (16 atoms): 49 s (144 k-points, light settings) and 80 s (48 k-points, spin-polarised) on 4 vCPUs (Intel Xeon).", "r²SCAN single point, 24 runs (16 atoms): from 24 s (144 k-points, spin-polarised, light settings) to 2.6 min (1,008 k-points, spin-polarised) on 16 vCPUs, summing to 20 min.", "r²SCAN relaxation, 2 runs (16 atoms, 5 steps): 35 s (180 k-points) and 2.0 min (1,008 k-points) on 16 vCPUs (Intel Xeon).", "r²SCAN single point with band energies (16 atoms, 180 k-points, bands at 188 k-points): 50 s on 16 vCPUs (Intel Xeon).", "Together these used 6.4 vCPU-hours."]}}